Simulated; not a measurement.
{"reaction": "ZrCp2Cl2 + NH3 → ZrCpCl2(NH2) + CpH", "what": "Exchange of Cp in dichlorobis(cyclopentadienyl)zirconium with NH3, in the gas", "ligands": {"Cp": "cyclopentadienyl", "NH2": "amido"}, "about": "Each species is calculated as one uncharged molecule in vacuum, in its lowest form found, whatever its form in a real solid, liquid or vapour. Molecules are chosen to fill series, and some have never been made.", "series": ["Exchange of Cp in MCp2Cl2 with NH3, in the gas", "Exchange of Cp in ZrCp2Cl2 with a co-reactant, in the gas"], "method": {"program": "The DFT code, in Gaussian basis sets, with all electrons and scalar relativity (X2C).", "structures": "Shapes, conformers and spins were searched with the learned potential OrbMol-v2. The lowest few of each spin were then relaxed in PBE0-D3(BJ), which also gave the harmonic vibrations. That used x2c-TZVPPall on C and H, and the energies' basis on other atoms.", "energies": "Single points on those structures, each with a search for lower electronic states, in x2c-TZVPPall (quadruple zeta from K on) with added diffuse functions, and with no counterpoise correction. Open shells are unrestricted, and so is a singlet where that lowers it. Each species has the spin that is lowest in ωB97M-V, which is the main method. ωB97M(2) is a double hybrid.", "CCSD(T)": "On restricted Hartree–Fock orbitals, in x2c-TZVPPall, plus MP2's change on going to x2c-QZVPPall with added diffuse functions. Hf to Hg instead have cc-pwCVTZ-PP and cc-pwCVQZ-PP, with core potentials. The valence is correlated, with any shells just under it, and the rest is frozen. It isn't extrapolated to a complete basis.", "thermal_terms": "An ideal gas at 1 bar, of rigid rotors with PBE0-D3(BJ)'s unscaled harmonic vibrations. The entropy of modes under about 100 cm⁻¹ is damped by Grimme's formula. Only one conformer counts, so entropies and free energies of floppy molecules are rough. All the methods share these terms, and the spin–orbit shift.", "charges_and_bond_orders": "Intrinsic charges and spin populations come from the DFT code's own form of intrinsic atomic orbitals, and bond orders are Wiberg–Mayer indices in similar orbitals.", "spin_orbit_coupling": "Its shift is that of self-consistent two-component PBE0, in a triple-zeta basis with spin–orbit core potentials on heavy atoms. A light degenerate radical has its first-order lowering instead, and a free F, Cl or Br atom has its hydride's shift plus that lowering (an atom's from the DFT code's built-in PBE atom)."}, "check_against_measurements": "This reaction counts as unchecked, as the check had too few cases like it. On 30 measured exchange enthalpies (nearly all the mean, per ligand, of replacing all of a centre's halides, methyls or hydrides with HF or water), ωB97M-V is off by a mean of 5 kJ/mol (11%), and passes the marks that were set beforehand.", "check_of_the_search": "Of 139 random reactions that were searched again, with 2.5 times the effort and other random starts, 0 of 263 species and 2 of 32 saddles came out over 4 kJ/mol lower. The largest fall in a barrier was 41 kJ/mol (13%). The reaction enthalpies moved by a mean of 0.1 kJ/mol (0.04%). That leaves out 1 whose repeat hadn't ended.", "products_less_reactants": {"enthalpy_at_298_K_kJ_per_mol": {"ωB97M-V": 86.6, "PBE0-D3(BJ)": 85.4, "r²SCAN-D4": 76.9, "ωB97M(2)": 94.4, "CCSD(T)": 88.0}, "agreement": "The 5 values agree on its sign. They span 18 kJ/mol, or 20% of ωB97M-V's.", "its_parts_kJ_per_mol": {"ωB97M-V electronic energy": 93.7, "spin–orbit shift": 0.0, "PBE0-D3(BJ) zero-point energy": -5.1, "heating to 298 K": -2.0}, "PBE0-D3(BJ)_entropy_at_298_K_J_per_mol_K": 42, "ωB97M-V_Gibbs_energy_at_1_bar_kJ_per_mol": {"298 K": 74, "500 K": 65, "700 K": 56}, "D3(BJ)_dispersion's_part_of_PBE0's_value_kJ_per_mol": 16.9}, "barrier": {"path": "One step, in the reactant's spin, in which one molecule of the co-reactant binds to the centre, and passes a hydrogen to the leaving ligand's donor atom. No other mechanism was searched, and one may be faster. Any complex of the two reactants isn't calculated here. Where a Lewis acid meets a base such as NH3 or H2O, the barrier from their complex can be higher by 100 kJ/mol or more.", "search": "It's the lowest found in 24 tries with the learned potential OrbMol-v2, refined in PBE0-D3(BJ). Only the potential's own saddle, which lies close by, was followed downhill to both sides.", "check_against_measurements": "This kind of step is unchecked, as the check had no such case. A check on 9 measured activation energies (of β-hydride elimination from alkyls of B, Al and Ga, and of the decay of SiH4, Si2H6 and GeH4) missed its marks, as only 5 gave a saddle in PBE0. With ωB97M-V added for such saddles, 9 of the same cases give one, and ωB97M-V is off by a mean of 10 kJ/mol (6.3%), and most on Si2H6, whose saddle lies under its products. Its changes between like molecules are 83% off, and too few are clear for a verdict.", "from_the_separate_reactants_to_the_saddle_without_tunnelling": {"enthalpy_at_298_K_kJ_per_mol": {"ωB97M-V": 142.9, "PBE0-D3(BJ)": 129.3, "r²SCAN-D4": 118.9, "ωB97M(2)": 149.6, "CCSD(T)": 145.9}, "agreement": "The 5 values agree on its sign. They span 31 kJ/mol, or 22% of ωB97M-V's.", "its_parts_kJ_per_mol": {"ωB97M-V electronic energy": 154.6, "spin–orbit shift": 0.0, "PBE0-D3(BJ) zero-point energy": -7.9, "heating to 298 K": -3.9}, "PBE0-D3(BJ)_entropy_at_298_K_J_per_mol_K": -145, "ωB97M-V_Gibbs_energy_at_1_bar_kJ_per_mol": {"298 K": 186, "500 K": 217, "700 K": 246}, "D3(BJ)_dispersion's_part_of_PBE0's_value_kJ_per_mol": -12.9}, "saddle_in_PBE0-D3(BJ)": {"imaginary_wavenumber_cm⁻¹": 682, "breaking": [{"bond": "N–H", "length_Å": 1.558, "order": 0.27}, {"bond": "Zr–C", "length_Å": 3.873, "order": 0.04}], "forming": [{"bond": "C–H", "length_Å": 1.245, "order": 0.55}, {"bond": "Zr–N", "length_Å": 2.134, "order": 0.78}], "moving_hydrogen's_intrinsic_charge_e": 0.26, "centre's_intrinsic_charge_e": 1.35, "atoms_Å": "Zr 0.000 0.000 0.000; C -3.606 0.022 -1.415; C -2.890 -1.226 -1.281; C -1.720 -1.124 -1.992; C -1.735 0.124 -2.726; C -2.896 0.775 -2.441; H -4.669 0.116 -1.232; H -3.187 -2.047 -0.644; H -0.973 -1.897 -2.110; H -0.949 0.461 -3.384; H -3.188 1.752 -2.801; C 1.181 -1.055 1.905; C -0.104 -0.726 2.389; C -1.042 -1.526 1.710; C -0.338 -2.354 0.809; C 1.036 -2.067 0.934; H 2.106 -0.588 2.203; H -0.322 0.035 3.122; H -2.113 -1.497 1.834; H -0.776 -3.068 0.130; H 1.831 -2.508 0.354; Cl 1.430 -0.445 -1.897; Cl 1.260 1.934 0.639; N -1.796 1.088 0.382; H -2.981 0.562 -0.483; H -2.175 1.082 1.320; H -1.732 2.062 0.106"}}, "rates": {"method": "Transition-state theory for this one path, with no tunnelling or recrossing, for a free precursor molecule in 100 Pa of the co-reactant. It's capped where the step or its reverse would outrun the collisions of hard spheres 5 Å across. Where the two bind by over about 90 kJ/mol, most of the precursor can be held as their complex, and reacts more slowly than this. It's the forward rate alone, in the high-pressure limit, so a small molecule at a reactor's pressure can be far slower, and a surface far faster. The rates aren't checked against measurements, and an error of 10 kJ/mol changes one 8-fold at 300 °C. The methods share their entropies, whose error can be tenfold too, and isn't in the spread.", "200 °C": {"log10_of_the_rate_per_s": {"ωB97M-V": -13.5, "PBE0-D3(BJ)": -12.0, "r²SCAN-D4": -10.8, "ωB97M(2)": -14.2, "CCSD(T)": -13.8}, "spread_across_methods_in_powers_of_ten": 3.4, "in_ωB97M-V": {"set_by": "the saddle", "ΔH_kJ_per_mol": 144, "log10_of_the_prefactor_of_exp(−ΔH/RT)_per_s": 2.4}}, "300 °C": {"log10_of_the_rate_per_s": {"ωB97M-V": -10.7, "PBE0-D3(BJ)": -9.4, "r²SCAN-D4": -8.5, "ωB97M(2)": -11.3, "CCSD(T)": -10.9}, "spread_across_methods_in_powers_of_ten": 2.8, "in_ωB97M-V": {"set_by": "the saddle", "ΔH_kJ_per_mol": 145, "log10_of_the_prefactor_of_exp(−ΔH/RT)_per_s": 2.5}}, "400 °C": {"log10_of_the_rate_per_s": {"ωB97M-V": -8.7, "PBE0-D3(BJ)": -7.6, "r²SCAN-D4": -6.8, "ωB97M(2)": -9.2, "CCSD(T)": -8.9}, "spread_across_methods_in_powers_of_ten": 2.4, "in_ωB97M-V": {"set_by": "the saddle", "ΔH_kJ_per_mol": 146, "log10_of_the_prefactor_of_exp(−ΔH/RT)_per_s": 2.7}}}, "species": [{"species": "ZrCp2Cl2", "name": "dichlorobis(cyclopentadienyl)zirconium", "formula": "C10H10Cl2Zr", "spin": "singlet", "starts_relaxed": {"by the learned potential": 32, "by DFT, until clearly higher": 1}, "in_PBE0-D3(BJ)": {"bonds_to_the_centre": [{"ligand": "Cp", "count": 2, "binds": "by 5 of its 5 possible donor atoms", "distances_Å": {"Zr–C": [2.493, 2.501, 2.518, 2.531, 2.534]}, "sum_of_those_bonds'_orders": 1.29, "ligand's_intrinsic_charge_e": -0.2}, {"ligand": "Cl", "count": 2, "distances_Å": {"Zr–Cl": 2.417}, "bond_order": 0.85, "relaxed_force_constant_N_per_m": 170, "ligand's_intrinsic_charge_e": -0.42}], "angles_degrees": {"Cl–Zr–Cl": [100], "Cl–Zr–Cp": [105, 107], "Cp–Zr–Cp": [129]}, "centre's_charge_e": {"intrinsic": 1.25, "Bader": 2.18}, "dipole_moment_D": 4.56, "highest_filled_level_eV": -6.99, "orbital_gap_eV": 5.2, "zero_point_energy_kJ_per_mol": 452.9, "entropy_at_298_K_J_per_mol_K": 470, "strongest_harmonic_infrared_bands_[cm⁻¹,km/mol]": [[285, 21], [354, 81], [362, 37], [831, 336], [1043, 28]], "atoms_Å": "Zr 0.000 0.000 0.000; C -2.323 0.314 -0.920; C -2.142 -1.066 -0.729; C -1.140 -1.504 -1.630; C -0.732 -0.391 -2.394; C -1.444 0.733 -1.945; H -2.987 0.953 -0.359; H -2.672 -1.684 -0.021; H -0.772 -2.513 -1.734; H 0.037 -0.392 -3.148; H -1.317 1.747 -2.290; C 1.544 -0.577 1.920; C 0.311 -0.244 2.502; C -0.642 -1.199 2.090; C 0.023 -2.151 1.279; C 1.369 -1.762 1.169; H 2.458 -0.009 1.996; H 0.111 0.625 3.107; H -1.684 -1.214 2.369; H -0.425 -3.021 0.825; H 2.130 -2.257 0.587; Cl 2.079 0.301 -1.195; Cl -0.395 2.260 0.760"}}, {"species": "NH3", "name": "ammonia", "formula": "H3N", "smiles": "N", "spin": "singlet"}, {"species": "ZrCpCl2(NH2)", "name": "amidodichloro(cyclopentadienyl)zirconium", "formula": "C5H7Cl2NZr", "spin": "singlet", "starts_relaxed": {"by the learned potential": 32, "by DFT, until clearly higher": 3}, "in_PBE0-D3(BJ)": {"bonds_to_the_centre": [{"ligand": "Cp", "count": 1, "binds": "by 5 of its 5 possible donor atoms", "distances_Å": {"Zr–C": [2.478, 2.494, 2.496, 2.51, 2.512]}, "sum_of_those_bonds'_orders": 1.25, "ligand's_intrinsic_charge_e": -0.23}, {"ligand": "Cl", "count": 2, "distances_Å": {"Zr–Cl": 2.379}, "bond_order": 0.91, "relaxed_force_constant_N_per_m": 200, "ligand's_intrinsic_charge_e": -0.41}, {"ligand": "NH2", "count": 1, "distances_Å": {"Zr–N": 2.013}, "bond_order": 1.13, "relaxed_force_constant_N_per_m": 318, "ligand's_intrinsic_charge_e": -0.27}], "angles_degrees": {"Cl–Zr–Cl": [105], "Cl–Zr–Cp": [116], "Cl–Zr–N": [106], "Cp–Zr–N": [107]}, "centre's_charge_e": {"intrinsic": 1.32, "Bader": 2.31}, "dipole_moment_D": 4.07, "highest_filled_level_eV": -7.61, "orbital_gap_eV": 6.18, "zero_point_energy_kJ_per_mol": 294.7, "entropy_at_298_K_J_per_mol_K": 431, "strongest_harmonic_infrared_bands_[cm⁻¹,km/mol]": [[377, 116], [484, 156], [655, 70], [831, 147], [1546, 52]], "atoms_Å": "Zr 0.000 0.000 0.000; C 2.122 1.105 0.759; C 1.422 0.719 1.920; C 0.230 1.474 1.979; C 0.201 2.335 0.860; C 1.368 2.104 0.105; H 3.060 0.693 0.421; H 1.721 -0.046 2.618; H -0.539 1.387 2.731; H -0.595 3.019 0.609; H 1.627 2.592 -0.822; Cl -0.145 -2.126 1.057; Cl -2.229 0.543 -0.628; N 1.015 -0.292 -1.714; H 1.851 0.119 -2.097; H 0.660 -0.979 -2.369"}}, {"species": "CpH", "name": "cyclopentadiene", "formula": "C5H6", "smiles": "C1=CCC=C1", "spin": "singlet"}], "run_times": ["search over shapes, conformers and spins, with the learned potential OrbMol-v2, 4 runs (4 to 23 atoms): 11 to 112 s each on 4 vCPUs (AMD EPYC, Intel Xeon).", "PBE0-D3(BJ) relaxations and vibrations, in the DFT code (23 atoms): 294 s on 16 vCPUs (AMD EPYC).", "single points in four functionals, with PBE0's charges and bond orders, in the DFT code, 2 runs (23 to 27 atoms): 156 to 167 s each on 16 vCPUs (AMD EPYC).", "PBE0-D3(BJ) relaxations and vibrations, in the DFT code, 2 runs (4 to 11 atoms): 7 to 23 s each on 4 vCPUs (AMD EPYC).", "single points in four functionals, with PBE0's charges and bond orders, in the DFT code, 2 runs (4 to 11 atoms): 15 to 40 s each on 4 vCPUs (AMD EPYC).", "PBE0-D3(BJ) relaxations and vibrations, in the DFT code (16 atoms): 388 s on 8 vCPUs (AMD EPYC).", "single points in four functionals, with PBE0's charges and bond orders, in the DFT code (16 atoms): 191 s on 8 vCPUs (AMD EPYC).", "PBE0 single points without and with spin–orbit coupling, in the DFT code, 3 runs (16 to 27 atoms): 22 to 57 s each on 8 vCPUs (AMD EPYC).", "CCSD(T) in a triple-zeta basis, and MP2 in a quadruple-zeta one, in the DFT code, 2 runs (23 to 27 atoms): 44 to 79 s each on one H200.", "PBE0 single points without and with spin–orbit coupling, in the DFT code, 2 runs (4 to 11 atoms): 3 to 6 s each on 4 vCPUs (AMD EPYC).", "CCSD(T) in a triple-zeta basis, and MP2 in a quadruple-zeta one, in the DFT code (4 atoms): 3 s on 4 vCPUs (AMD EPYC).", "CCSD(T) in a triple-zeta basis, and MP2 in a quadruple-zeta one, in the DFT code (16 atoms): 607 s on 16 vCPUs (AMD EPYC).", "CCSD(T) in a triple-zeta basis, and MP2 in a quadruple-zeta one, in the DFT code (11 atoms): 24 s on 8 vCPUs (AMD EPYC).", "search for the saddle point, with the learned potential OrbMol-v2 (27 atoms): 784 s on 4 vCPUs (AMD EPYC).", "PBE0-D3(BJ) saddle search and vibrations, in the DFT code (27 atoms): 314 s on 16 vCPUs (AMD EPYC)."]}